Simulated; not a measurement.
{"formula": "Ag6Zn2Al3", "space_group": "R-3m", "property": "plasma frequency and Fermi velocity", "method": {"name": "r²SCAN", "program": "The DFT code and BoltzTraP2 26.3.1", "known_error": "In our tests on 28 metals, its plasma frequencies missed the measured ones by 13% in the median and were mostly too high, most of all in the magnets Fe and FeSn, at 1.7 and 2.6 times the measured."}, "notes": ["BoltzTraP2 interpolated the bands from 2312 irreducible k-points. The sums over the Fermi surface are at 300 K, without spin–orbit coupling. The plasma frequency is Drude's, unscreened. All electrons are taken to have one mean free path λ, which isn't calculated. Correlations that make electrons heavier are left out."], "values": {"plasma_frequency_eV": 6.38, "rms_fermi_velocity_1e5_m_per_s": 9.17, "resistivity_times_mean_free_path_1e-16_ohm_m2": 12.0, "lowest_plasma_frequency_eV": 6.11, "highest_plasma_frequency_eV": 6.51, "resistivity_times_mean_free_path_along_best_axis_1e-16_ohm_m2": 11.0, "resistivity_times_mean_free_path_along_worst_axis_1e-16_ohm_m2": 14.6}, "structure": {"cell": {"a": 2.897, "c": 73.807}, "sites": [["Ag", "6c", 0, 0, 0.0909], ["Ag", "6c", 0, 0, 0.1829], ["Ag", "6c", 0, 0, 0.3637], ["Zn", "6c", 0, 0, 0.4542], ["Al", "3a", 0, 0, 0], ["Al", "6c", 0, 0, 0.2726]], "relaxed_in": "r²SCAN", "starting_structure": "a calculated one from the Alexandria database"}, "ground_state": {"method": "r²SCAN", "program": "dft", "energy_above_hull_meV_per_atom": 39, "magnetic_order": "none"}, "notes_on_the_results": {"notes": ["The plasma frequency is 6.51 eV in the ab plane and 6.11 along c, with a root mean square of 6.38. On their own k-mesh, these sums have 0.30 states per eV and atom at the Fermi level.", "The resistivity times λ is 11.0 × 10⁻¹⁶ Ω m² in the ab plane and 14.6 along c, with a harmonic mean of 12.0."]}, "run_times": {"this_property": ["r²SCAN single point with band energies (11 atoms, 361 k-points, bands at 60 k-points): 19 s on 4 vCPUs (AMD EPYC).", "r²SCAN single point with band energies, 11 runs (11 atoms, 361 k-points): from 10 s (bands at 130 k-points) to 53 s (bands at 771 k-points) on 16 vCPUs (AMD EPYC), summing to 4.5 min.", "BoltzTraP2, band interpolation and Boltzmann transport, 5 runs (11 atoms, 7 bands): from 16 s (60 irreducible k-points) to 61 s (2,312 irreducible k-points) on 4 vCPUs (AMD EPYC), summing to 2.4 min.", "Together these used 82 vCPU-minutes."]}}